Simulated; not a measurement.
{"formula": "RbPbIO6", "space_group": "P6_322", "property": "spin–orbit splittings at the band edges", "method": {"name": "r²SCAN with spin–orbit coupling", "program": "dft", "known_error": "In our tests on 11 semiconductors with no atom heavier than tellurium, r²SCAN's split-off energies were typically 5% under the measured ones (in Carrier and Wei, arXiv:cond-mat/0403409), while its gaps are usually too narrow, and its spin splittings have had only one test against measurement (Sakano et al., arXiv:1205.3005)."}, "notes": ["The bands, and so the gap, were made self-consistent with spin–orbit coupling, with no atom moved.", "The remaining notes are on the crystal's structure and ground state.", "The gap in r²SCAN is typically 20 to 30% too narrow, by our tests."], "values": {"r²SCAN_gap_without_the_coupling_eV": 2.05, "r²SCAN_gap_with_the_coupling_eV": 2.07, "valence_top_at": "K", "conduction_bottom_at": "Γ", "valence_spin_splitting_meV": 0, "conduction_spin_splitting_meV": 0, "conduction_spin_splitting_coefficient_α_eV_Å": "under 0.05"}, "structure": {"cell": {"a": 5.469, "c": 12.496}, "sites": [["Rb", "2a", 0, 0, 0], ["Pb", "2c", "1/3", "2/3", 0.25], ["I", "2d", "1/3", "2/3", 0.75], ["O", "12i", 0.039, 0.3994, 0.8387]], "relaxed_in": "r²SCAN", "starting_structure": "a calculated one from the Materials Project"}, "ground_state": {"method": "r²SCAN", "program": "dft", "energy_above_hull_meV_per_atom": 33, "magnetic_order": "none"}, "notes_on_the_results": {"notes": ["Without the coupling, neither edge is a threefold level that lies clear of the other bands, so no split-off energy is given.", "Spins at the valence edge: the band's two branches lie within 1 meV of each other. The edge is a valley away from the k-points at which time reversal makes them meet, so it has no linear coefficient. Of such points the band comes nearest to the edge at M, 98 meV lower, near which its branches part by 2αk, with α of 0.18 eV Å along [0 1 0] and next to nothing across it.", "Spins at the conduction edge: the band's two branches lie within 1 meV of each other. Near Γ they have no splitting that is linear in k, or one with a coefficient under 0.05 eV Å. The fit gives about 0.011, which is too small to be resolved here."]}, "run_times": {"this_property": ["r²SCAN+SOC single point with band energies (18 atoms, 50 k-points, with a search for the band edges over many further k-points): 56 s on 16 vCPUs (AMD EPYC)."]}}